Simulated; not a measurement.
{"formula": "Er2S3", "space_group": "P2_1/m", "property": "electric field gradients and quadrupole couplings", "method": {"name": "r²SCAN", "program": "our DFT code", "known_error": "In our tests on 74 crystals, 83 quadrupole couplings of various elements lay typically 10% from the measured ones, and within 25% four times in five, though small ones can be far off."}, "notes": ["The gradients are for atoms at rest. Vzz is the tensor's principal value of largest size. A coupling is the size of eQVzz/h, for the isotope's tabulated quadrupole moment Q (Stone, IAEA, INDC(NDS)-0833, 2021). A site's number counts its element's sites in the structure's order.", "Any hyperfine field from the 4f moments of Er is left out.", "The remaining notes are on the crystal's structure and ground state.", "Er is calculated as trivalent, with its 4f electrons held in the core, so their moment and levels are left out. Its PAW file is pslibrary's, regenerated with an added f projector that was set by agreement with VASP.", "The gap in r²SCAN is typically 20 to 30% too narrow, by our tests."], "caution": "Some of these results are doubtful; see the notes after them.", "values": {"sites": {"Er1": {"Vzz_1e21_V_per_m2": null}, "Er2": {"Vzz_1e21_V_per_m2": null}, "Er3": {"Vzz_1e21_V_per_m2": null}, "Er4": {"Vzz_1e21_V_per_m2": null}, "S1": {"Vzz_1e21_V_per_m2": -2.79, "asymmetry": 0.15, "Vzz_axis": "towards a neighbouring Er", "isotope": "33S", "quadrupole_coupling_size_MHz": 4.69, "highest_NQR_line_MHz": 2.35}, "S2": {"Vzz_1e21_V_per_m2": 0.9, "asymmetry": 0.33, "Vzz_axis": "at 48° to its shortest bond (to Er)", "isotope": "33S", "quadrupole_coupling_size_MHz": 1.5, "highest_NQR_line_MHz": 0.766}, "S3": {"Vzz_1e21_V_per_m2": 1.39, "asymmetry": 0.32, "Vzz_axis": "at 80° to its shortest bond (to Er)", "isotope": "33S", "quadrupole_coupling_size_MHz": 2.33, "highest_NQR_line_MHz": 1.19}, "S4": {"Vzz_1e21_V_per_m2": -2.7, "asymmetry": 0.37, "Vzz_axis": "along c", "isotope": "33S", "quadrupole_coupling_size_MHz": 4.53, "highest_NQR_line_MHz": 2.32}, "S5": {"Vzz_1e21_V_per_m2": 1.86, "asymmetry": 0.81, "Vzz_axis": "at 60° to its shortest bond (to Er)", "isotope": "33S", "quadrupole_coupling_size_MHz": 3.12, "highest_NQR_line_MHz": 1.72}, "S6": {"Vzz_1e21_V_per_m2": -3.72, "asymmetry": 0.05, "Vzz_axis": "towards a neighbouring Er", "isotope": "33S", "quadrupole_coupling_size_MHz": 6.24, "highest_NQR_line_MHz": 3.12}}}, "structure": {"cell": {"a": 10.905, "b": 3.892, "c": 11.163, "beta": 108.82}, "sites": [["Er", "2e", 0.0439, 0.25, 0.1902], ["Er", "2e", 0.161, 0.25, 0.5836], ["Er", "2e", 0.4324, 0.25, 0.3317], ["Er", "2e", 0.6825, 0.25, 0.0032], ["S", "2e", 0.1104, 0.25, 0.9625], ["S", "2e", 0.3979, 0.25, 0.5634], ["S", "2e", 0.4772, 0.25, 0.1132], ["S", "2e", 0.7456, 0.25, 0.7768], ["S", "2e", 0.8088, 0.25, 0.2507], ["S", "2e", 0.9187, 0.25, 0.5983]], "relaxed_in": "r²SCAN", "starting_structure": "a calculated one from the Materials Project"}, "ground_state": {"method": "r²SCAN", "program": "our DFT code", "energy_above_hull_meV_per_atom": 17, "magnetic_order_without_4f_moments": "none"}, "notes_on_the_results": {"notes": ["In 10²¹ V/m², Vzz comes out as +3.36 (asymmetry 0.88) at Er1, +5.39 (asymmetry 0.70) at Er2, −5.81 (asymmetry 0.77) at Er3 and −9.87 (asymmetry 0.06) at Er4. That isn't given as a value, since the 4f electrons are frozen as a round shell, which leaves out their own gradient.", "By Löwdin's projections, S1's p orbital along the axis of Vzz holds 1.63 electrons, and the two across it 1.58 each on average; S4's p orbital along the axis of Vzz holds 1.63 electrons, and the two across it 1.58 each on average; S6's p orbital along the axis of Vzz holds 1.64 electrons, and the two across it 1.58 each on average. These counts move charge from anions to cations, so they compare only between sites with like neighbours, and to about 0.03 electron. In our tests an imbalance of under 0.2 electron followed the gradient poorly.", "Where the asymmetry is near 1, Vzz's sign and axis say little.", "The remaining notes are on the crystal's structure and ground state.", "The crystal lies 17 meV per atom above another structure of this formula, one built by analogy with a form of Tm₂S₃, in space group Ia-3."]}, "run_times": {"this_property": ["Our DFT code, r²SCAN single point with electric field gradients (20 atoms, 90 k-points): 10 s on 16 vCPUs (AMD EPYC).", "Our DFT code, r²SCAN single point (20 atoms, 90 k-points): 14 s on 16 vCPUs (AMD EPYC).", "Together these used 6.4 vCPU-minutes."]}}